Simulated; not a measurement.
{"formula": "Ra2CmMoO6", "space_group": "I4/mmm", "property": "refractive index and optical absorption", "method": {"name": "r²SCAN+U by independent particles, moved to HSE06's gap, without excitons, local fields, phonons or spin–orbit coupling", "program": "dft", "known_error": "We have no test on magnets, and in our tests on 54 other crystals with direct gaps over 1.2 eV, it missed the refractive index measured below the gap by 3% on average."}, "notes": ["In a magnet one shift for all transitions is crude, and those within an ion's own shell, which colour many such crystals, are missing. With Cm, spin–orbit coupling could lower the edge by anything from almost nothing to about 1.2 eV, and no value from this spectrum is corrected for that. If p, d or f levels of Cm form a band edge, spin–orbit coupling mixes them, which can brighten a weak or forbidden transition, though not one that parity forbids, and can shrink the spread between polarisations. r²SCAN+U misplaces the f levels of Cm, so the transitions from or to them are unreliable.", "Spin–orbit coupling, which is left out, may change the gap and this spectrum.", "The onsets share the error of HSE06's gap. We have no test on such magnets, and in our tests on four magnetic dioxides of actinides HSE06 missed the measured gap by 0.3 eV on average.", "The remaining notes are on the crystal's structure and ground state.", "Nearly all the compounds of Cm and Ra from which the hull is built are copies of like elements' compounds, so a missing competing phase is likelier than usual.", "The gap in r²SCAN+U may be too narrow, but a U on Mo or W can also open a gap in a crystal that is really a metal.", "r²SCAN+U can choose the wrong magnetic order, or give one to a crystal that really has none."], "caution": "Some of these results are doubtful; see the notes after them.", "structure": {"cell": {"a": 6.132, "c": 8.504}, "sites": [["Ra", "4d", 0, 0.5, 0.25], ["Cm", "2a", 0, 0, 0], ["Mo", "2b", 0, 0, 0.5], ["O", "4e", 0, 0, 0.2748], ["O", "8h", 0.2662, 0.2662, 0]], "relaxed_in": "r²SCAN+U (U = 2.7 eV on Mo)", "starting_structure": "a guess, made by putting other elements into another crystal's structure, with its cell estimated from like compounds, by learned potentials and a fit to DFT's volumes"}, "values": {"refractive_index_at_long_wavelengths": 2.3, "electronic_permittivity": 5.27, "refractive_index_at_589_nm": 2.48, "refractive_index_at_589_nm_by_polarisation": {"across c": 2.45, "along c": 2.56}, "birefringence_at_long_wavelengths": 0.116, "birefringence_at_589_nm": 0.112, "abbe_number": null, "onset_of_direct_absorption_at_1_per_μm_eV": 1.93, "onset_above_band_gap_eV": 0.93, "onset_of_direct_absorption_at_10_per_μm_eV": 2.84, "direct_absorption_at_589_nm_per_μm": 3.5, "efficiency_of_an_ideal_solar_cell_0.5_μm_thick_by_direct_absorption_percent": 11.1}, "ground_state": {"method": "r²SCAN+U", "program": "dft", "energy_above_hull_meV_per_atom": 0, "magnetic_order": "antiferromagnetic"}, "notes_on_the_results": {"notes": ["Every transition is moved up by 0.29 eV, which makes the least direct gap 1.01 eV, as in HSE06. That is also its band gap.", "The transition across r²SCAN+U's least direct gap is forbidden or nearly so: its Kane energy 2|p|²/m is under 0.01 eV. No transition at that point up to 3.0 eV higher has a mean Kane energy of 1 eV.", "Direct absorption that is under 1 per μm, but can still matter in a thick piece, begins at the least direct gap of 1.01 eV.", "Some polarisation reaches 1 per μm at 1.91 eV, and at 2.07 eV all of them do, a spread of 0.16 eV. By axis, it is first reached at 2.07 eV across c and 1.91 eV along c.", "Up to 8 eV, the mean ε₂, smoothed by 0.1 eV, has peaks of 1.9 at 3.0 eV, 3.5 at 4.6 eV and 4.4 at 6.2 eV.", "Light of 589 nm lies above the direct gap, so the index there is the real part of a complex one, which we haven't tested and which can change fast with the wavelength. The mean index rises by 0.0265 from 656 to 486 nm, for an Abbe number of 55.8, which doesn't count, since the crystal absorbs at or near those wavelengths.", "Sunlight (AM1.5G) offers 47.8 mA/cm² above the band gap of 1.01 eV, of which a film 500 nm thick on a mirror, with no reflection at its front, absorbs 17.4. With only the radiative loss of a perfect absorber with that gap, a film's efficiency would be 11.1%.", "HSE06 can hold up moments and open a false gap in a compound of a 4d or 5d metal that is really a metal, as many ruthenates and molybdates are.", "The remaining notes are on the crystal's structure and ground state.", "The crystal's relaxation began in space group P-1 with 10 atoms in the primitive cell, and ended within 0.03 Å of the higher symmetry of space group I4/mmm."]}, "run_times": {"this_property": ["HSE06 single point with band energies, 2 runs (20 atoms, 18 k-points, bands at 6 k-points, spin-polarised): 8.6 to 16 min each on 32 vCPUs (Intel Xeon).", "PBEsol+U single point, 2 runs (20 atoms, 8 k-points, spin-polarised): 13 to 16 s each on 4 vCPUs (Intel Xeon).", "PBEsol+U search for the lowest filling of the orbitals (20 atoms, 8 k-points, spin-polarised, light settings): 94 s on 4 vCPUs (Intel Xeon).", "r²SCAN+U single point with independent-particle optics, 2 runs (20 atoms, 108 k-points, spin-polarised): 88 s (1 k-point for the optics, 81 empty bands) and 2.2 h (120 empty bands, k·p interpolation between the k-points) on 16 vCPUs (Intel Xeon).", "Together these used 49 vCPU-hours."]}}